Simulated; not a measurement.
{"what": "Modifying a surface, as before an etch: H replaced by I, on 4H-SiC(0001), with one H on each top Si atom", "coverage": "9 exchanges in the cell, which is 9.2 per nm², or 3/4 for each (1×1) cell of the unreconstructed face", "series": "The coverage changes, through 1, 3, 6, 9 and 12 in the cell.", "method": "Plane-wave PAW DFT in our DFT code, with a smooth cutoff centred on 570 eV, a Γ-centred 3×3 mesh, a dipole correction, and Gaussian smearing of 0.02 eV, extrapolated to zero. Slabs and gases were relaxed in r²SCAN+rVV10. RPBE, rev-vdW-DF2 and HSE06 are single points on the r²SCAN+rVV10 structures and lattice, and of those only rev-vdW-DF2 has dispersion. The cell keeps the untreated lattice, so a modified layer can be strained. Energies have no zero-point, thermal or spin–orbit terms, and none is a barrier. Each slab's energy had a search for lower electronic states, spin-polarised ones included (a lighter one in HSE06). Each gas is the lowest of a few shapes, in each functional's own lowest spin, which needn't be the measured ground state.", "starting_surface": "C₄₈H₂₄Si₄₈, over 98.3 Å². The slab was cut from the bulk crystal, with 4 bilayers and an H-capped back. The lowest bilayer and its H are held. It ends on a hexagonally stacked bilayer, which is one of this polytype's two sorts of terrace.", "search": "Basin hopping with short anneals, on the learned potentials PET-MAD-XS and PET-MAD-S (1.6), which have no spin, tried 8,191 structures, with the added atoms on the surface, in its bonds and beneath it. From the lowest, 400 more were tried on another learned potential. In at least one round the lowest there didn't count, as part of its layer had come off or stood too high. The lowest structures at a lower coverage (repeated at other sites), at a neighbouring coverage (after a further search) and with other added elements were also tried here, first on a learned potential. The surface's own atoms could move, but none was added or lost beyond the exchange, which fixes only the net composition. A structure didn't count if a molecule had come off (but for a hydride that hydrogen bonds hold), if two like added atoms had bonded, if one lay among the held atoms, or if it stood over 6 Å above the starting top. DFT calculated 20 of them and relaxed 11, with PET-MAD-S choosing the optimiser's steps. The lowest in this cell needn't be the real surface's form, nor one that it can reach.", "known_errors": "This kind's check against measurements passed for structures, and missed for energies and levels. In r²SCAN+rVV10, 25 bond lengths of adatoms on metals, Si and Ge were off by a mean 1.3% (0.03 Å), and the commonest site was right in all 30 layers, though for I on Ni(100) the lowest structure was a rebuilt one, and not the measured overlayer. It overbound H, O, Cl and I on metals by a mean 12% of the bond to the free atom (0.41 eV in 14 cases, against a mark of 8%), and by 28% in the four with a halogen. On those 14, rev-vdW-DF2 erred by 12% and RPBE by 5%. They take the lowest calculated coverage, which can be below the measured one. In r²SCAN+rVV10, eight changes of a work function, ionisation energy or electron affinity were off by a mean 38% (0.51 eV, against a mark of 25%), and 11 of 12 measured signs were right. The largest error was 87% (2.6 eV), for O on diamond, where the search found a rebuilt layer that the real surface needn't have. No binding energy was checked on a semiconductor. Against nine measured enthalpies of reactions among main-group gases, the bare electronic energies were off by a mean 2% (0.16 eV) in r²SCAN+rVV10, 8% in RPBE, 5% in rev-vdW-DF2 and 2% in HSE06. Against four of tungsten's fluorides, which also lack spin–orbit coupling, r²SCAN+rVV10 overbound by a mean 7% (0.9 eV). Removal energies haven't been checked against measurements, and aren't etch rates. They can jump by several eV between coverages, with how well the hole heals. Of about 1,600 whose remaining atoms another calculation also reached, a fifth were over 10% lower with the rest in its lowest known form. RPBE's removal energies can be far below the others'. In one test each on Si, TiN and HfO₂, relaxing the slabs in RPBE at its own volume raised them by 1, 5 and 19% (up to 0.65 eV), which closed under a fifth of that difference. A second search, twice as hard and from another seed, ended over 0.05 eV a cell above or below the first in 3 of 78 plain overlayers, and in 33 of 76 rebuilt layers. Those 33 differed by a median 3% of the mean reaction energy (0.04 eV), and four by over 10%. On the same structures and one k-point, VASP differed from our DFT code by a mean 0.7% in both 173 reaction energies (0.01 eV) and 100 removal energies (0.03 eV). Lower structures can still have been missed. A rebuilt layer's shift of levels depends on the structure that its search ended in, which all the methods share. In 76 such layers a second search moved it by a mean 22% (0.24 eV) in r²SCAN+rVV10, and by up to 2 eV, with a change of sign. It moved 78 plain overlayers' shifts by a mean 4%, and seven of those by 0.05 to 0.5 eV.", "lowest_structure_in_r²SCAN+rVV10": "Back bonds broken in the cell, besides those of the atoms that were exchanged: 3. Added atoms that lie beneath a neighbour: 1. Atoms other than H, N, O, S and halogens that lie over 1.2 Å from the starting places that they best match: 1 Si (up to 7.1 Å; 1 lifted by over 1.5 Å, and at most 4.4). DFT also reached a lower structure, which doesn't count, as I had come off it. The lowest that doesn't count lies 0.99 eV a cell below this one (55% of the first reaction's size).", "reaction_energies_eV (negative is downhill)": [{"reaction": "H(surface) + HI(g) → I(surface) + H₂(g)", "mean_from_the_starting_surface": {"r²SCAN+rVV10": 0.2, "RPBE": 0.52, "rev-vdW-DF2": 0.15, "HSE06": 0.51}, "methods_on_its_sign": "they agree", "mean_from_6_to_9_in_the_cell": {"r²SCAN+rVV10": 1.47, "RPBE": 1.39, "rev-vdW-DF2": 1.32, "HSE06": 1.76}}, {"reaction": "H(surface) + 1/2 I₂(g) → I(surface) + 1/2 H₂(g)", "mean_from_the_starting_surface": {"r²SCAN+rVV10": 0.15, "RPBE": 0.48, "rev-vdW-DF2": 0.14, "HSE06": 0.43}, "methods_on_its_sign": "they agree"}], "taking_off_an_atom": {"about": "The energy to take one atom of the surface into the gas, alone or with ligands from within 5 Å. PET-MAD-S ranked up to 12 unlike atoms that have enough within that reach, mostly with only their own and the nearest others, and DFT relaxed what the easiest of those left behind. That had no further search, so each value is an upper bound on its reaction's energy in this cell. A lone atom was taken from a modified site. Bonds and moves are net changes, since a like atom can drop into the hole. Only these products were tried.", "from_this_surface": [{"leaves_as": "SiI₃(g)", "its_unpaired_electrons_in_r²SCAN+rVV10": 1, "energy_eV": {"r²SCAN+rVV10": 0.75, "RPBE": -0.15, "rev-vdW-DF2": 0.99, "HSE06": 0.05}, "methods_on_the_sign": "they disagree, though the two with dispersion agree", "bonds_cut": {"Si–I": 1}, "net_bonds_gained_by_the_rest": {"Si–I": -1}, "its_ligands": "It had 3 of its 3 ligands already.", "atoms_tried": 1, "largest_move_of_the_rest_Å": 0.72}, {"leaves_as": "SiI₄(g)", "its_unpaired_electrons_in_r²SCAN+rVV10": 0, "energy_eV": {"r²SCAN+rVV10": 0.98, "RPBE": -0.38, "rev-vdW-DF2": 1.3, "HSE06": -0.01}, "methods_on_the_sign": "they disagree, though the two with dispersion agree", "bonds_cut": {"Si–I": 2}, "net_bonds_gained_by_the_rest": {"Si–I": -1}, "its_ligands": "It had 4 of its 4 ligands already.", "atoms_tried": 1, "largest_move_of_the_rest_Å": 0.78}, {"leaves_as": "CI₄(g)", "its_unpaired_electrons_in_r²SCAN+rVV10": 0, "energy_eV": {"r²SCAN+rVV10": 7.0, "RPBE": 4.58, "rev-vdW-DF2": 6.42, "HSE06": 5.89}, "methods_on_the_sign": "they agree", "bonds_cut": {"C–Si": 3, "Si–I": 4}, "net_bonds_gained_by_the_rest": {"Si–Si": 2, "Si–I": -2}, "its_ligands": "It had none of its 4 ligands, and took 4 from other atoms.", "atoms_tried": 3, "largest_move_of_the_rest_Å": 3.37}], "from_the_starting_surface": [{"leaves_as": "SiH(g)", "its_unpaired_electrons_in_r²SCAN+rVV10": 1, "energy_eV": {"r²SCAN+rVV10": 8.94, "RPBE": 7.86, "rev-vdW-DF2": 8.6, "HSE06": 8.72}, "methods_on_the_sign": "they agree", "bonds_cut": {"C–Si": 3, "Si–H": 2}, "net_bonds_gained_by_the_rest": {"C–H": 1}, "its_ligands": "It had 1 of its 1 ligand, but by the net change it left 1 of those behind, and took 1 from other atoms.", "atoms_tried": 1, "largest_move_of_the_rest_Å": 1.93}]}, "the_modified_layer": {"about": "All in r²SCAN+rVV10, as means over each group. For the surface's own atoms, two numbers are the values before and after the modification. Bonds are judged by distance. A back bond joins two of the starting surface's atoms, other than H and terminal groups, and counts as broken once it's 25% longer or another atom has gone into it. ICOHP (more negative for a stronger covalent bond, and not a bond energy) and the bond order ICOBI come from our DFT code's own, still provisional projection, and compare only between bonds of the same elements. Bader's charges are left out where their basins are in doubt. Löwdin's depend on the projection, and show only trends.", "added_atoms": [{"atoms": "7 I, bonded to 1 Si", "height_over_those_Å": 1.78, "Bader_charge_e": -0.52, "Löwdin_charge_e": -0.09, "I–Si": {"length_Å": 2.488, "ICOHP_eV": -5.24, "ICOBI": 0.9}}, {"atoms": "1 I, bonded to 3 Si, with at least one of those over 0.6 Å above it", "height_over_those_Å": 0.82, "Bader_charge_e": -0.25, "Löwdin_charge_e": 0.25, "I–Si": {"length_Å": 2.819, "range_Å": [2.72, 2.88], "ICOHP_eV": -2.35, "ICOBI": 0.44}}, {"atoms": "1 I, bonded to 2 Si", "height_over_those_Å": 2.32, "Bader_charge_e": -0.4, "Löwdin_charge_e": 0.08, "I–Si": {"length_Å": 2.724, "range_Å": [2.69, 2.76], "ICOHP_eV": -3.02, "ICOBI": 0.6}}], "lowest_and_highest_added_atom_over_the_starting_top_Å": [0.69, 4.37], "mean_distance_to_the_nearest_like_added_atom_Å": {"I": 3.81}, "the_surface's_atoms": [{"atoms": "8 Si, bonded to 1 I of the added atoms", "rise_Å": -0.01, "Bader_charge_e": [2.87, 2.63], "change_of_Löwdin_charge_e": -0.01, "back_bonds_an_atom": {"before": 3.0, "kept": 3.0}, "kept_back_bonds": {"to": "C", "length_Å": [1.879, 1.863], "ICOHP_eV": [-7.02, -7.27], "ICOBI": [0.842, 0.854]}}, {"atoms": "1 lifted Si, bonded to 4 I of the added atoms", "rise_Å": 4.41, "Bader_charge_e": [2.87, 1.2], "change_of_Löwdin_charge_e": -0.78, "back_bonds_an_atom": {"before": 3.0, "kept": 0.0, "broken": 3.0}}], "broken_back_bonds_in_the_cell": 3}, "levels_eV": {"about": "The edges are the highest filled and lowest empty levels on the mesh, from the vacuum over the top face. The whole slab's are often states of its untreated back, so the upper half's take only levels with a third or more of their weight above about the starting slab's middle, and can jump by 1 eV or more as a level crosses that share. They are a thin slab's, which may be surface states, and aren't the bulk's ionisation energy or electron affinity.", "edges": {"r²SCAN+rVV10": {"before": {"whole_slab": [-6.13, -3.29], "upper_half": [-6.39, -3.29]}, "after": {"whole_slab": [-5.69, -4.73], "upper_half": [-5.69, -4.73]}}, "HSE06": {"before": {"whole_slab": [-6.5, -3.08], "upper_half": [-6.76, -3.08]}, "after": {"whole_slab": [-5.9, -4.62], "upper_half": [-5.9, -4.62]}}}, "rise_of_the_vacuum_level_over_the_held_atoms'_potential": {"r²SCAN+rVV10": 0.76, "RPBE": 0.68, "rev-vdW-DF2": 0.68, "HSE06": 0.89}}, "other_structures": {"others_that_r²SCAN+rVV10_relaxed_to_within_0.01_to_0.2_eV_a_cell": 1}, "structure": {"about": "Relaxed in r²SCAN+rVV10, in Cartesian Å, and without its 78 deepest atoms.", "cell": [[10.652, 0.0, 0.0], [-5.326, 9.225, 0.0], [0.0, 0.0, 30.0]], "added": ["I 4.22 6.26 17.13", "I -2.56 5.69 16.92", "I 1.22 0.02 15.76", "I 5.01 0.28 13.79", "I 2.95 7.41 13.78", "I 8.43 2.04 13.70", "I -0.49 5.73 13.69", "I 5.89 4.84 13.56", "I 2.53 3.13 13.45"], "others": ["Si 6.20 6.76 15.69", "H -2.80 7.69 12.79", "H 0.08 0.03 12.79", "Si 5.31 0.04 11.34", "Si 2.69 7.67 11.34", "Si 5.35 3.15 11.33", "Si -2.66 7.72 11.32", "Si 0.03 0.03 11.31", "Si 8.05 1.60 11.29", "Si -0.06 6.09 11.27", "Si 5.33 6.11 11.22", "Si 2.60 4.51 11.14", "Si 2.64 1.66 11.12", "Si -2.61 4.63 10.97", "H -0.36 2.38 10.96", "C 7.12 0.02 10.79", "C 1.76 6.14 10.74", "C -0.87 7.72 10.74", "C 4.46 7.68 10.73", "C 4.47 1.57 10.71", "C 1.81 0.04 10.69", "C -3.56 6.18 10.67", "C 4.41 4.64 10.65", "C 7.10 3.09 10.63", "C 9.76 1.48 10.62", "C -0.94 4.72 10.55", "C 1.85 3.08 10.45", "Si 7.11 0.01 8.82", "Si -0.88 7.69 8.81", "Si 4.45 7.69 8.79", "Si 1.77 6.14 8.79", "Si 4.43 1.55 8.78", "Si 1.79 0.02 8.77"]}, "beyond_DFT": {"method": "The RPA is exact exchange and the random-phase approximation's correlation on PBEsol's orbitals, in our DFT code, as single points without spin on the r²SCAN+rVV10 structures, and rSE adds renormalised single excitations. The slabs have one shifted k-point, or 2×2 where that needed a large correction, and 10 Å or more of vacuum, and the response a cutoff of 200 eV, with our DFT code's own corrections for the mesh and that cutoff. A 2×2 mesh moved three such energies by at most 2%, and six with large corrections by 1 to 22% (about 0.02 eV at most). 400 eV moved three on Si(100) by about 1%. These values haven't been checked against measurements.", "k_mesh": "1×1", "reaction": "H(surface) + HI(g) → I(surface) + H₂(g)", "mean_from_the_starting_surface_eV": {"RPA": 0.25, "RPA+rSE": 0.18}}, "run_times": ["r²SCAN+rVV10 relaxation of the starting surface in our DFT code, with other functionals' single points (120 atoms): 1,669 s on 16 vCPUs (Intel Xeon).", "r²SCAN+rVV10 relaxations of a gas in our DFT code, with other functionals' single points, 7 runs (2 to 5 atoms): 29 to 729 s each on 8 vCPUs (AMD EPYC, AMD EPYC 9755, Intel Xeon).", "relaxations with the treatment undone, on the learned potential PET-MAD-S (1.6): 142 s on 16 vCPUs (Intel Xeon).", "r²SCAN+rVV10 relaxations of the surfaces that products leave behind, in our DFT code, with other functionals' single points, 3 runs (115 to 118 atoms): 731 to 7,892 s each on 16 vCPUs (AMD EPYC, Intel Xeon).", "HSE06 single points in our DFT code, from r²SCAN+rVV10's states (120 atoms): 1,717 s on 32 vCPUs (Intel Xeon).", "HSE06 single points in our DFT code, from r²SCAN+rVV10's states, 2 runs (118 to 120 atoms): 40 to 120 s each on one H100.", "basin hopping on the learned potentials PET-MAD-XS and PET-MAD-S (1.6), 3 runs (120 atoms): 2,364 to 3,115 s each on 16 vCPUs (AMD EPYC, Intel Xeon).", "random changes to structures, with no calculation, 2 runs: 7 to 8 s each on 4 vCPUs (AMD EPYC, Intel Xeon).", "relaxations with a learned potential, and not DFT, 5 runs (120 atoms): 1 to 25 s each on one shared H100.", "r²SCAN+rVV10 relaxations of a coverage's candidates in our DFT code, with other functionals' single points (120 atoms): 15,233 s on 16 vCPUs (Intel Xeon).", "the RPA on PBEsol's orbitals, in our DFT code, 3 runs (2 to 120 atoms): 11 to 56 s each on one H100.", "the RPA on PBEsol's orbitals, in our DFT code (2 atoms): 12 s on one H200."]}